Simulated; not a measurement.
{"formula": "BaMg2P2", "space_group": "P-3m1", "property": "point defect", "of": {"defect": "Cr on Mg's site"}, "method": {"name": "HSE06 supercell at one k-point, with the atoms held where r²SCAN+rVV10 left them after a search in PBEsol, and corrected for its size", "program": "VASP 6.6.1, with our DFT code for the band gap and the permittivities, and pydefect 0.10.1 for the correction", "known_error": "Twelve levels of V to Ni in five semiconductors, none an oxide or halide, lay 0.2 eV too near the valence band on average and up to 0.75."}, "notes": ["Charges from +4 to −2 were calculated, in a supercell of 50 atoms whose images lie 10.7 Å apart. There, at one mean-value k-point, away from Γ, VASP relaxed 39 defect structures with PBEsol, and then, with r²SCAN+rVV10, the best at each charge that the defect held. A relaxation stops, often at its first step in the second functional, once it is predicted to gain under 4 meV more in the first or 8 meV in the second, and that gain is counted. One that runs out of steps may have up to 50 meV left. The size correction (after Kumagai and Oba) uses a static permittivity of 13.3 to 15.6 by axis.", "Only the nearest neighbours are listed, so longer bonds may be left out.", "The remaining notes are on the crystal's structure and ground state.", "The gap in r²SCAN+rVV10 is typically 20 to 30% too narrow, by our tests."], "caution": "Some of these results are doubtful; see the notes after them.", "values": {"host_band_gap_eV": 1.79, "stable_charges": [2, 1, 0, -1], "transition_levels": [{"charges": "+2/+1", "above_valence_band_eV": 0.21, "below_conduction_band_eV": 1.58}, {"charges": "+1/0", "above_valence_band_eV": 0.54, "below_conduction_band_eV": 1.24}, {"charges": "0/-1", "above_valence_band_eV": 1.3, "below_conduction_band_eV": 0.48}]}, "structure": {"cell": {"a": 4.354, "c": 7.581}, "sites": [["Ba", "1a", 0, 0, 0], ["Mg", "2d", "1/3", "2/3", 0.3772], ["P", "2d", "1/3", "2/3", 0.7231]], "relaxed_in": "r²SCAN+rVV10", "starting_structure": "a calculated one from the Materials Project"}, "ground_state": {"method": "r²SCAN+rVV10", "program": "our DFT code", "energy_above_hull_meV_per_atom": 0, "magnetic_order": "none"}, "notes_on_the_results": {"notes": ["VASP then ran HSE06 on six of the defect's structures and on the perfect cell, with the atoms held. Those are the states that were stable in r²SCAN or might become so, with any other spin that lay lowest in PBEsol but that neither of the two could hold, and the hybrid hasn't tested any other charge. The valence-band top is the perfect cell's highest level, moved by r²SCAN's step from its k-point to the true top, and the gap of 1.8 eV is HSE06's by our DFT code.", "As the Fermi level rises through the gap, the defect's charge goes from +2 to +1, then 0, then −1. (+2/+1) lies 0.21 eV above the valence-band top and 1.58 eV below the conduction-band bottom. (+1/0) lies 0.54 eV above the valence-band top and 1.24 eV below the conduction-band bottom. (0/−1) lies 1.30 eV above the valence-band top and 0.48 eV below the conduction-band bottom.", "Counting from the valence-band top, the study from r²SCAN+rVV10's energies, in the same gap, has (+2/+1) at 0.48 eV; (+1/0) at 0.82 eV; (0/−1) at 1.29 eV.", "At a charge of +2, with two unpaired electrons and 84% of the atoms' spin on one Cr, it has 4 P at 2.33 to 2.39 Å and 3 Mg at 3.15 Å, where Mg had 4 P at 2.63 Å and 3 Mg at 3.13 Å. At a charge of +1, with three unpaired electrons and 90% of the atoms' spin on one Cr, it has 4 P at 2.43 to 2.48 Å and 3 Mg at 3.11 Å, where Mg had 4 P at 2.63 Å and 3 Mg at 3.13 Å. At a charge of 0, with four unpaired electrons and 94% of the atoms' spin on one Cr, it has 4 P at 2.55 to 2.60 Å and 3 Mg at 3.12 Å, where Mg had 4 P at 2.63 Å and 3 Mg at 3.13 Å. At a charge of −1, with five unpaired electrons and 94% of the atoms' spin on one Cr, it has 4 P at 2.63 Å and 3 Mg at 3.08 Å, where Mg had 4 P at 2.63 Å and 3 Mg at 3.13 Å.", "In HSE06 some of the charge is in a band at a charge of −2, so that state is left out.", "Where Cr has a partly filled d or f shell, its levels are less sure, since its structures and spins come from semilocal functionals, and a hybrid too can misplace such a shell. That near the valence-band top, and at so high a charge, (+2/+1) may not lie in the gap at all, given the error of the correction for the cell's size."]}, "run_times": {"this_property": ["Our DFT code, r²SCAN single point, 2 runs (5 atoms): 5 s (81 k-points) and 7 s (375 k-points) on 4 vCPUs (AMD EPYC).", "Our DFT code, r²SCAN single point with band energies, 4 runs (5 atoms): from 4 s (81 k-points, bands at 12 k-points) to 7 s (81 k-points, bands at 68 k-points) on 4 vCPUs (AMD EPYC), summing to 23 s.", "Our DFT code, HSE06 single point (5 atoms, 144 k-points): 18 s on 16 vCPUs (AMD EPYC).", "Our DFT code, r²SCAN DFPT Γ-point phonons, permittivity and Born charges with their ground state (5 atoms, 144 k-points, further k-points of its own for the field's response): 20 s on 16 vCPUs (AMD EPYC).", "pydefect, finite-size charge corrections, 44 runs: 2 to 4 s each on 4 vCPUs, summing to 1.7 min.", "Its runs, timed or not, include those on the perfect crystal, and the semilocal search for the defect's structures."]}}